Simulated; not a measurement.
{"formula": "La6SbAs2S3", "space_group": "C2/m", "property": "plasma frequency and Fermi velocity", "method": {"name": "r²SCAN+rVV10", "program": "The DFT code and BoltzTraP2 26.3.1", "known_error": "In our tests on 28 metals, its plasma frequencies missed the measured ones by 13% in the median and were mostly too high, most of all in the magnets Fe and FeSn, at 1.7 and 2.6 times the measured."}, "notes": ["BoltzTraP2 interpolated the bands from 4057 irreducible k-points. The sums over the Fermi surface are at 300 K, without spin–orbit coupling. The plasma frequency is Drude's, unscreened. All electrons are taken to have one mean free path λ, which isn't calculated. Correlations that make electrons heavier are left out."], "values": {"plasma_frequency_eV": 3.5, "rms_fermi_velocity_1e5_m_per_s": 5.87, "resistivity_times_mean_free_path_1e-16_ohm_m2": 24.6, "lowest_plasma_frequency_eV": 3.29, "highest_plasma_frequency_eV": 3.87, "resistivity_times_mean_free_path_along_best_axis_1e-16_ohm_m2": 21.0, "resistivity_times_mean_free_path_along_worst_axis_1e-16_ohm_m2": 27.0}, "structure": {"cell": {"a": 18.707, "b": 4.314, "c": 8.59, "beta": 102.56}, "sites": [["La", "4i", 0.1667, 0, 0.5839], ["La", "4i", 0.172, 0, 0.0861], ["La", "4i", 0.5001, 0, 0.2652], ["Sb", "2a", 0, 0, 0], ["As", "4i", 0.3326, 0, 0.6659], ["S", "2c", 0, 0, 0.5], ["S", "4i", 0.3344, 0, 0.1678]], "relaxed_in": "r²SCAN+rVV10", "starting_structure": "a calculated one from the Alexandria database"}, "ground_state": {"method": "r²SCAN+rVV10", "program": "dft", "energy_above_hull_meV_per_atom": 25, "magnetic_order": "none"}, "notes_on_the_results": {"notes": ["The plasma frequency is 3.87 eV along [10−1], 3.32 along b and 3.29 at 22° from the normal to the ab plane, with a root mean square of 3.50. On their own k-mesh, these sums have 0.38 states per eV and atom at the Fermi level.", "The resistivity times λ is 21.0 × 10⁻¹⁶ Ω m² at 4° from [10−1] and 27.0 across that direction, with a harmonic mean of 24.6."]}, "run_times": {"this_property": ["r²SCAN+rVV10 single point with band energies, 11 runs (12 atoms, 162 k-points): from 18 s (bands at 69 k-points) to 78 s (bands at 1,352 k-points) on 16 vCPUs (AMD EPYC), summing to 8.4 min.", "BoltzTraP2, band interpolation and Boltzmann transport, 4 runs (12 atoms, 5 bands): from 3 s (69 irreducible k-points) to 7 s (1,171 irreducible k-points) on 4 vCPUs (AMD EPYC), summing to 17 s.", "BoltzTraP2, band interpolation and Boltzmann transport (12 atoms, 5 bands, 4,057 irreducible k-points): 56 s on 32 vCPUs (AMD EPYC).", "Together these used 2.8 vCPU-hours."]}}